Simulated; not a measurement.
{"material": "amorphous Si oxynitride with 56% N", "nominal_atomic_percent": {"N": 34.15, "O": 26.83, "Si": 39.02}, "how_its_cells_were_made": "The learned potential PET-MAD-S 1.6 cooled 6 melts of about 100 atoms (starting temperature 3900 to 4200 K) at 87 to 92 K/ps, with its pressure corrected to DFT's, to 45% of their starting temperature, and then to 300 K in a few ps. VASP, in r²SCAN+rVV10 without spin, then relaxed each glass's atoms and volume at 0 K. Springs kept the hot anions from pairing. So fast a quench leaves more disorder than a real glass has, and the composition may really crystallise or unmix.", "cell": "Number 6 of 6. One cell's values scatter about the glass's.", "atoms_in_the_cell": {"N": 34, "O": 25, "Si": 38}, "structure": {"method": "A learned potential's quench, last relaxed in r²SCAN+rVV10 by our DFT code.", "cubic_cell_side_angstrom": 10.261, "positions_angstrom": {"N": [[8.32, 0.52, 0.99], [6.77, 1.57, 2.75], [2.42, 4.09, 3.61], [0.67, 1.01, 10.1], [1.03, 1.69, 7.48], [5.98, 7.51, 3.4], [5.49, 1.98, 0.59], [0.77, 3.69, 9.31], [5.91, 5.49, 9.01], [0.93, 6.43, 8.9], [9.67, 0.51, 3.91], [4.43, 7.03, 0.31], [3.32, 4.75, 8.7], [4.75, 5.69, 6.62], [1.95, 1.37, 3.45], [5.71, 9.37, 1.39], [7.18, 9.88, 4.68], [4.48, 2.6, 3.09], [7.11, 7.07, 0.62], [8.45, 8.62, 2.64], [3.3, 7.9, 2.65], [2.11, 8.55, 0.1], [3.42, 7.4, 8.11], [8.6, 5.13, 9.66], [8.52, 2.24, 8.98], [6.16, 3.12, 7.44], [6.3, 4.63, 1.67], [8.46, 2.01, 6.04], [0.41, 3.91, 2.4], [9.37, 4.81, 4.85], [3.12, 0.68, 1.24], [4.57, 10.19, 3.65], [3.84, 3.29, 5.89], [1.03, 8.99, 7.8]], "O": [[8.95, 6.04, 2.44], [5.77, 9.01, 9.04], [3.05, 1.99, 9.19], [3.03, 3.43, 1.01], [9.33, 9.66, 6.3], [6.93, 5.13, 4.24], [4.55, 5.22, 3.7], [2.19, 5.89, 1.24], [3.09, 7.41, 5.31], [8.94, 9.84, 8.89], [9.65, 7.54, 0.37], [7.46, 5.48, 6.75], [1.18, 8.77, 3.99], [5.24, 8.58, 6.55], [8.17, 7.33, 5.04], [0.5, 9.79, 1.84], [8.95, 7.47, 8.03], [0.55, 2.72, 5.09], [1.93, 0.07, 5.59], [1.06, 6.36, 3.66], [4.49, 0.76, 7.32], [1.8, 4.87, 6.8], [6.93, 0.46, 7.52], [9.46, 4.05, 7.31], [5.8, 1.74, 5.28]], "Si": [[3.93, 3.79, 4.18], [9.55, 3.38, 5.83], [6.96, 5.42, 0.13], [1.61, 4.94, 8.49], [5.84, 2.92, 2.04], [9.35, 3.75, 8.91], [8.01, 5.73, 5.26], [1.91, 7.88, 8.77], [5.8, 8.15, 0.19], [7.44, 8.32, 3.99], [1.22, 2.91, 3.66], [3.41, 4.61, 6.92], [9.21, 0.87, 9.83], [2.17, 7.53, 3.95], [9.53, 6.59, 9.31], [1.42, 2.11, 9.01], [9.24, 10.1, 2.34], [8.55, 7.35, 1.54], [2.93, 7.35, 1.09], [6.04, 0.75, 4.07], [1.39, 0.2, 7.04], [4.97, 2.18, 6.57], [3.74, 2.05, 0.38], [10.1, 5.29, 3.33], [6.57, 0.66, 1.28], [2.08, 4.4, 1.92], [4.84, 8.71, 2.8], [5.58, 9.8, 7.62], [5.96, 5.74, 3.12], [4.28, 6.11, 9.1], [3.53, 1.11, 2.89], [7.54, 2.0, 7.53], [1.08, 0.1, 4.18], [6.13, 4.89, 7.42], [1.64, 10.13, 0.72], [8.61, 0.46, 5.26], [4.14, 7.34, 6.56], [9.55, 8.94, 7.73]]}}, "density": {"method": "The volume that VASP's r²SCAN+rVV10 gave after the learned potential's quench.", "known_error": "It was 4% from the measured density (root mean square) in 45 oxide glasses and dense films.", "g_per_cm3": 2.99}, "thermal_conductivity": {"method": "Calculated by the harmonic theory of Allen and Feldman, in r²SCAN+rVV10 without spin, by our plane-wave PAW DFT code. That relaxed the cell's atoms again at its volume, to 0.003 eV/Å, and found its force constants by perturbation theory, at 500 eV and Γ. They were interpolated to 4×4×4 wavevectors, with the long-ranged forces of the Born charges. A mode's diffusivity sums its couplings to the others by the heat flux, and we gave that sum's delta function a Gaussian's standard deviation of 1.8 meV, which is four spacings of the lower half of the modes. The modes have Bose–Einstein statistics, and the structure is frozen at every temperature. Anharmonicity, the long free paths of sound waves, any electrons' heat and a film's interfaces are left out.", "known_error": "It usually reads low, and it failed its check on films. For about 55 bulk oxide glasses at room temperature, it gave a median 0.8 of the measured value, and 0.65 to 1.1 for eight in ten. About a quarter of those were measured as diffusivities, which we multiplied by our own heat capacities. For 19 oxide and nitride films the median was 0.8 too, but that range was 0.5 to 1.6, and it predicted the changes between one laboratory's films no better than assuming none. In–Zn and In–Ga–Zn oxides read 0.45 to 0.75, and no oxide of Hf or Zr could be checked. Other temperatures are nearly unchecked, and the cold values can be much lower still, as Si₃N₄'s was at 100 K.", "cautions": ["Some of these results are doubtful; see the notes after them."], "at_300_k_w_per_m_k": 1.31, "along_x_y_and_z_at_300_k_w_per_m_k": [1.23, 1.45, 1.26], "by_temperature_w_per_m_k": {"100 K": 0.484, "150 K": 0.781, "200 K": 1.01, "250 K": 1.18, "300 K": 1.31, "400 K": 1.49, "500 K": 1.6, "600 K": 1.67}, "notes_on_the_results": {"cautions": ["In this cell, halving or doubling the Gaussian changes the value at 100 K by 16%."]}}, "dielectric_response": {"method": "Perturbation theory in r²SCAN+rVV10 by our DFT code, on a shifted 2×2×2 mesh, with the ions' part from the harmonic modes at Γ. One soft mode can dominate that part in a cell.", "known_error": "These weren't themselves checked against measurements. In 356 oxide cells both constants were a median 2% above those of a method in VASP, whose static constant erred by about 25% against measured oxides. That one was 1.6 to 1.8 times too high for five of nine films with much La or Zr, and only 0.4 to 0.6 of the four highest measured constants, those of Nb₂O₅, SrTa₂O₆, LaLuO₃ and a bismuth borate.", "electronic_dielectric_constant": 3.43, "static_dielectric_constant": 7.03, "mean_born_charges_e": {"N": -2.26, "O": -1.93, "Si": 3.29}}, "run_times": ["r²SCAN+rVV10 relaxation, perturbation theory with a field and Allen–Feldman sums in our DFT code (97 atoms): 294 s on 16 vCPUs (AMD EPYC)."]}